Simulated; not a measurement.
{"subject": "Diffusion of one W adatom on bare AlN(10-10)", "series": ["Adatoms on bare AlN(10-10), in which the adatom changes", "W adatoms on bare faces of compounds and semiconductors, in which the substrate changes"], "substrate": "The cell has Al₄₈N₄₈ and one adatom, in 10.56 × 9.95 Å at 118°, and is 24.4 Å high. The slab was cut from the bulk crystal, with 4 bilayers and a bare, relaxed back. The lowest 2 are held. Its lattice constants are r²SCAN+rVV10's. The clean slab was relaxed in each semilocal method, also from one random shake, which found nothing lower by over 0.02 eV.", "method": {"r²SCAN+rVV10": "Plane-wave PAW in the DFT code, with a cutoff of 510 eV (the middle of a smooth one), 2 × 2 k-points centred on Γ, Gaussian smearing of 0.01 eV extrapolated to zero, and a dipole correction. Spin is collinear, with a free moment. Each site and saddle is converged to 0.03 eV/Å on DFT's own forces, and each saddle's DFT curvature along its path is negative or nearly zero, unless a doubt says otherwise. Forces had an SCF tolerance of 1e-6 eV an atom, which is looser than the default. Each energy had the default, and the program's search for lower electronic states.", "rev-vdW-DF2": "Converged in the same way in the same cell, with a cutoff of 510 eV. Its points began at r²SCAN+rVV10's, and it had no search of its own for other sites or paths.", "PBEsol": "Converged in the same way in the same cell, with a cutoff of 510 eV. r²SCAN+rVV10's points didn't give its barriers, so it had a search of its own, from those paths.", "HSE06+D3(BJ)": "Single points on r²SCAN+rVV10's structures, at 510 eV, with the search for lower electronic states. D3 has its published weights, under which its coefficients can jump along a path, so the barriers are HSE06's without it. Only each route's highest saddle was repeated.", "search": "The learned potential PET-MAD-S v1.6.0 and then PET-OMat-S v1.0.0, corrected to this case's 194 r²SCAN+rVV10 points, proposed the structures. From 14 unlike places it found 7 sites and traced 16 paths between sites. Exchange with the surface's atoms isn't covered. Every energy here is DFT's, but which sites a saddle joins, and the stability of each point in other directions, rest on that corrected potential. Its last rounds also let routes stop at minima beneath the surface that lie above the lowest site, and those then count among its sites.", "left_out": "The energies have no zero-point or thermal part, and no spin–orbit coupling. The cell is neutral, and the surface has no defects but those named."}, "known_errors": ["Against 87 measured barriers on flat faces, mostly of metals, r²SCAN+rVV10's median error is 26% (0.08 eV), more often too high than too low, which misses our mark of 20%. Between cases that share an adatom or a substrate and differ by over 0.1 eV, it has the right order in 169 of 186 pairs, with a mean error of 47% of the mean difference. The measurements have errors too, and those of different laboratories sometimes differ severalfold. Only 9 of them aren't on metals (Ge(001), Si(001), TiO2(110), graphene), and there the median error is 31% (0.09 eV), or 26% in PBEsol.", "Against 26 measured adsorption energies of metal atoms, nearly all on metals, r²SCAN+rVV10's median error is 26% (0.53 eV; always guessing the measured median gives 15%), and it binds too strongly in 21. That misses our mark of 10%.", "A harder search from other starts, begun on another potential, was made for 19 random cases of this sort (4 slower ones, on the less symmetric faces above all, had not ended, and may do worse). It changed 1 of 18 barriers by over 0.03 eV (+0.12 eV), and 3 more had a value in only one of the searches. Rearranged structures are only met by chance, and it met one over 0.1 eV below the usual search's lowest in 4 of those cases. In one its lowest site was 0.1 eV (3%) lower.", "Thicker or wider slabs of this sort weren't tried with an adatom."], "meanings": "An adsorption energy is from the clean slab and the free atom, and is negative where the atom binds. A barrier for hopping is the highest saddle on the lowest route that was found from the adatom's lowest site to a copy of it, less that site's energy. A structure counts as rearranged, and not as a site, if an atom of the slab has left its place, or if the adatom lies over 2 Å below where it would touch the slab from above (by covalent radii).", "doubts": ["Some of these results are doubtful; see the notes after them."], "energies_eV": {"barrier for hopping, in the easiest direction": {"r²SCAN+rVV10": 0.383, "rev-vdW-DF2": 0.543, "PBEsol": 0.69, "HSE06": 0.296}, "barrier for hopping, in any other direction": {"r²SCAN+rVV10": 2.046, "rev-vdW-DF2": 2.501, "PBEsol": 2.761, "HSE06": 1.95}, "adsorption energy": {"r²SCAN+rVV10": -3.281, "rev-vdW-DF2": -3.748, "PBEsol": -3.961, "HSE06+D3(BJ)": -3.389}}, "agreement_between_methods": ["The barrier for hopping spans 0.394 eV among these 4 methods, or 82% of their mean size.", "The adsorption energy spans 0.680 eV among these 4 methods, or 19% of their mean size.", "They agree on the sign of each energy that more than one of them gives."], "rates_per_second": {"about": "At 25, 100, 250 and 400 °C, for crossing one copy of that saddle from the site that its barrier counts from, by transition-state theory with no tunnelling or recrossing. Every method takes r²SCAN+rVV10's prefactors, which treat the adatom alone, on a held slab, as a quantum harmonic oscillator. The prefactors haven't been checked against measurements, and an error of 0.1 eV in a barrier changes a rate 49-fold at 25 °C and 5.6-fold at 400 °C.", "hopping, in the easiest direction": {"prefactor": "3.4e12, 3.4e12, 3.4e12, 3.4e12 (from vibrations of 3.4, 3.9 and 4.9 THz at the site, and 3.3 and 5.8 THz across the saddle)", "r²SCAN+rVV10": "1.1e6, 2.3e7, 6.9e8, 4.6e9", "rev-vdW-DF2": "2.2e3, 1.6e5, 2.0e7, 2.9e8", "PBEsol": "7.4e0, 1.6e3, 7.6e5, 2.3e7", "HSE06": "3.4e7, 3.4e8, 4.8e9, 2.1e10", "fastest_over_slowest": "4.6e6, 2.1e5, 6.2e3, 8.9e2"}, "hopping, in any other direction": {"prefactor": "2.4e13, 2.4e13, 2.3e13, 2.3e13 (from vibrations of 3.4, 3.9 and 4.9 THz at the site, and 1.3 and 2.2 THz across the saddle)", "r²SCAN+rVV10": "6.3e-22, 5.5e-15, 4.6e-7, 1.1e-2", "rev-vdW-DF2": "1.3e-29, 4.0e-21, 1.9e-11, 4.4e-6", "PBEsol": "5.2e-34, 1.2e-24, 5.9e-14, 5.0e-8", "HSE06": "2.6e-20, 1.1e-13, 3.8e-6, 5.9e-2", "fastest_over_slowest": "5.1e13, 9.0e10, 6.5e7, 1.2e6"}}, "routes_in_r²SCAN+rVV10": {"barrier for hopping, in the easiest direction": "The route runs along [1-210]. On the corrected potential the route has 3 moves, of 0.3, 2.6 and 0.3 Å, and advances by (-2.7, -1.5) Å.", "barrier for hopping, in any other direction": "The route runs across [1-210]. On the corrected potential the route has 9 moves, of 0.3, 0.6, 0.5, 3.3, 1.4, 0.5, 0.5, 0.6 and 0.3 Å, and advances by (5.1, -2.9) Å."}, "sites_and_saddles_in_r²SCAN+rVV10": {"lowest site": {"nearest_neighbours_A": "2 N at 2.07, 2 Al at 2.56, 1 Al at 2.65", "height_over_the_clean_slab's_outermost_atom_A": 1.47, "most_displaced_atom_of_the_slab": "Al, by 0.33 Å", "adatom's_Bader_charge_e": 0.05, "adatom's_Hirshfeld_moment_muB": 2.04, "cell's_moment_muB": 2.0, "highest_filled_and_lowest_empty_level_at_the_sampled_k_points_from_the_vacuum_eV": {"r²SCAN+rVV10": [-4.02, -2.99], "HSE06+D3(BJ)": [-4.17, -2.6]}, "atoms_around_the_adatom_A": "W 0.00 0.00 0.00; N 1.09 1.03 -1.42; N -1.46 -0.33 -1.42; Al -0.56 -2.06 -1.41; Al 2.03 -0.68 -1.41; Al -0.48 0.91 -2.44; N 1.01 -1.88 -2.42; N -1.36 2.55 -2.36; Al 2.27 2.28 -2.20; Al -3.16 -0.62 -2.20; N -0.19 0.35 -4.17"}, "saddle of the hop in the easiest direction": {"energy_over_the_lowest_site_eV": 0.383, "nearest_neighbours_A": "1 N at 1.87, 1 Al at 2.58", "height_over_the_clean_slab's_outermost_atom_A": 1.75, "most_displaced_atom_of_the_slab": "Al, by 1.07 Å, with its neighbours 2 N at 1.92, 1 N at 2.10, 1 W at 2.58, 2 Al at 2.62 Å", "adatom's_Bader_charge_e": -0.08, "adatom's_Hirshfeld_moment_muB": 3.43, "cell's_moment_muB": 4.0, "highest_filled_and_lowest_empty_level_at_the_sampled_k_points_from_the_vacuum_eV": {"r²SCAN+rVV10": [-4.0, -2.87], "HSE06+D3(BJ)": [-4.16, -2.57]}, "adatom's_rough_share_of_the_motion_along_the_path": 0.94, "atoms_around_the_adatom_A": "W 0.00 0.00 0.00; N -0.47 0.91 -1.57; Al 1.00 -1.83 -1.51; Al -1.97 0.41 -2.52; Al 0.79 1.89 -2.52; N -3.00 -0.87 -1.75; N -0.46 -2.41 -2.62; N 2.29 -0.94 -2.62; N 2.42 2.03 -1.75; Al -2.13 -2.41 -1.90; Al 3.22 0.45 -1.91"}, "saddle of the hop in another direction": {"energy_over_the_lowest_site_eV": 2.046, "nearest_neighbours_A": "2 Al at 2.84", "height_over_the_clean_slab's_outermost_atom_A": 2.22, "most_displaced_atom_of_the_slab": "Al, by 0.07 Å", "adatom's_Bader_charge_e": -0.06, "adatom's_Hirshfeld_moment_muB": 5.13, "cell's_moment_muB": 6.0, "highest_filled_and_lowest_empty_level_at_the_sampled_k_points_from_the_vacuum_eV": {"r²SCAN+rVV10": [-4.77, -3.21], "HSE06+D3(BJ)": [-5.15, -3.24]}, "adatom's_rough_share_of_the_motion_along_the_path": 0.99, "atoms_around_the_adatom_A": "W 0.00 0.00 0.00; Al -1.53 -0.42 -2.36; Al 1.20 1.04 -2.36; N 0.17 -0.32 -3.11; N -2.37 1.15 -2.23; N 0.36 2.61 -2.23; Al 1.06 -1.98 -3.00; N -0.03 -3.23 -2.22; N 2.70 -1.77 -2.22; Al -1.28 2.39 -2.99"}, "other site 1": {"energy_over_the_lowest_site_eV": 0.16, "nearest_neighbours_A": "1 N at 1.88, 1 N at 2.22, 1 Al at 2.56, 1 Al at 2.62, 1 Al at 2.65", "height_over_the_clean_slab's_outermost_atom_A": 1.4, "most_displaced_atom_of_the_slab": "Al, by 0.95 Å, with its neighbours 1 N at 1.89, 1 N at 1.94, 1 N at 2.23, 1 W at 2.62, 1 Al at 2.64 Å", "adatom's_Bader_charge_e": -0.02, "adatom's_Hirshfeld_moment_muB": 1.77, "cell's_moment_muB": 2.0, "highest_filled_and_lowest_empty_level_at_the_sampled_k_points_from_the_vacuum_eV": {"r²SCAN+rVV10": [-4.07, -3.04]}, "atoms_around_the_adatom_A": "W 0.00 0.00 0.00; N 0.68 1.25 -1.22; N -1.75 -0.30 -1.33; Al -0.84 -2.01 -1.35; Al 1.98 -1.26 -1.16; Al -0.82 0.96 -2.33; N 0.71 -1.93 -2.39; Al 1.93 2.33 -2.11; N -1.69 2.64 -2.29; N 3.40 -0.41 -2.19; Al -3.44 -0.60 -2.10; N -0.50 0.39 -4.07"}}, "in_the_other_searches": {"PBEsol": {"lowest site": {"nearest_neighbours_A": "2 N at 2.02, 2 Al at 2.55, 1 Al at 2.61", "size_of_the_adatom's_moment_muB": 1.74}, "saddle of the easiest hop": {"nearest_neighbours_A": "1 N at 1.85, 1 Al at 2.57", "size_of_the_adatom's_moment_muB": 3.26}}}, "clean_surface": {"band_edges_on_a_Γ_centred_2x2_mesh_from_the_vacuum_eV": {"r²SCAN+rVV10": [-5.83, -2.68], "HSE06+D3(BJ)": [-6.3, -2.43]}, "the_same_at_the_k_points_of_the_adatom's_runs,_which_can_miss_the_edges": {"r²SCAN+rVV10": [-5.83, -2.68], "HSE06+D3(BJ)": [-6.3, -2.43]}}, "free_atom": {"moment_muB": {"r²SCAN+rVV10": 6.0, "rev-vdW-DF2": 6.0, "PBEsol": 6.0, "HSE06+D3(BJ)": 6.0}, "note": "Each is that method's lowest state, while the real atom has 4 unpaired electrons (by ASE's table)."}, "notes_on_the_results": {"doubts": ["In r²SCAN+rVV10, rev-vdW-DF2, PBEsol and HSE06+D3(BJ) the spin differs between a site and its saddle. The barrier assumes that it changes freely, and a crossing of the two states elsewhere on the path could lie higher."]}, "run_times": ["r²SCAN+rVV10 relaxation of a clean slab (96 atoms): 56 s on 16 vCPUs (AMD EPYC).", "search for sites and paths on the learned potential PET-MAD-S v1.6.0 (97 atoms): 331 s on 8 vCPUs (AMD EPYC).", "r²SCAN+rVV10 single points that steer the search in the DFT code, 15 runs (97 atoms): 50 to 449 s each on 16 vCPUs (AMD EPYC, Intel Xeon, Intel Xeon 6975P-C).", "search for sites and paths on the learned potential PET-OMat-S v1.0.0, corrected to the DFT points so far, 14 runs (97 atoms): 425 to 980 s each on 8 vCPUs (AMD EPYC).", "r²SCAN+rVV10 points that settle a minimum, and its search for lower states, in the DFT code, 9 runs (97 atoms): 213 to 642 s each on 16 vCPUs (AMD EPYC, Intel Xeon).", "r²SCAN+rVV10 points that settle a saddle, and its search for lower states, in the DFT code, 18 runs (97 atoms): 146 to 4,337 s each on 16 vCPUs (AMD EPYC, AMD EPYC 9755, Intel Xeon, Intel Xeon 6975P-C).", "search for sites and paths on the learned potential PET-OMat-S v1.0.0, corrected to the DFT points so far, 6 runs (97 atoms): 371 to 707 s each on 16 vCPUs (AMD EPYC, Intel Xeon).", "r²SCAN+rVV10 single point of a clean slab, with the search for lower states, in the DFT code (96 atoms): 42 s on 16 vCPUs (AMD EPYC).", "r²SCAN+rVV10 states of a free atom in the DFT code (1 atoms): 32 s on 8 vCPUs (AMD EPYC).", "r²SCAN+rVV10 single point of a clean slab, for its band edges, in the DFT code (96 atoms): 10 s on one H200.", "r²SCAN+rVV10 single points for the adatom's vibrations in the DFT code, 3 runs (97 atoms): 123 to 380 s each on 16 vCPUs (AMD EPYC, Intel Xeon, Intel Xeon Platinum 8259CL).", "rev-vdW-DF2 relaxation of a clean slab, 2 runs (96 atoms): 24 to 69 s each on 16 vCPUs (AMD EPYC).", "rev-vdW-DF2 single point of a clean slab, with the search for lower states, in the DFT code (96 atoms): 47 s on 16 vCPUs (AMD EPYC).", "rev-vdW-DF2 states of a free atom in the DFT code (1 atoms): 27 s on 8 vCPUs (AMD EPYC).", "rev-vdW-DF2 points that settle a saddle, and its search for lower states, in the DFT code, 2 runs (97 atoms): 142 to 628 s each on 16 vCPUs (AMD EPYC, Intel Xeon).", "rev-vdW-DF2 points that settle a minimum, and its search for lower states, in the DFT code, 2 runs (97 atoms): 291 to 349 s each on 16 vCPUs (Intel Xeon).", "PBEsol relaxation of a clean slab, 2 runs (96 atoms): 17 to 50 s each on 16 vCPUs (AMD EPYC).", "PBEsol single point of a clean slab, with the search for lower states, in the DFT code (96 atoms): 44 s on 16 vCPUs (AMD EPYC).", "PBEsol states of a free atom in the DFT code (1 atoms): 14 s on 8 vCPUs (AMD EPYC).", "PBEsol points that settle a saddle, and its search for lower states, in the DFT code, 3 runs (97 atoms): 171 to 432 s each on 16 vCPUs (AMD EPYC, Intel Xeon).", "PBEsol points that settle a minimum, and its search for lower states, in the DFT code, 4 runs (97 atoms): 146 to 435 s each on 16 vCPUs (AMD EPYC, Intel Xeon).", "PBEsol single points that steer the search in the DFT code, 7 runs (97 atoms): 43 to 247 s each on 16 vCPUs (Intel Xeon).", "HSE06+D3(BJ) single point of a clean slab, with the search for lower states, in the DFT code (96 atoms): 28 s on one H100.", "HSE06+D3(BJ) states of a free atom in the DFT code (1 atoms): 36 s on 8 vCPUs (AMD EPYC).", "HSE06+D3(BJ) single point of a clean slab, for its band edges, in the DFT code (96 atoms): 8 s on one H100.", "HSE06+D3(BJ) single points, with the search for lower states, in the DFT code (97 atoms): 109 s on one H100."]}